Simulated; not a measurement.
{"formula": "Ba2BN2F", "space_group": "Pnma", "property": "point defect", "of": {"defect": "B on N's site", "site": ["N", "4c", 0.3111, 0.25, 0.7397]}, "method": {"name": "r²SCAN supercell at one k-point, searched from several starting structures in PBEsol, corrected for its size, and set against HSE06's band edges", "program": "VASP 6.6.1, with our DFT code for the band edges and the permittivity, and pydefect 0.10.1 for the correction"}, "notes": ["The remaining notes are on the crystal's structure and ground state.", "The gap in r²SCAN is typically 20 to 30% too narrow, by our tests."], "caution": "Some of these results are doubtful; see the notes after them.", "structure": {"cell": {"a": 10.607, "b": 4.192, "c": 10.536}, "sites": [["Ba", "4c", 0.0287, 0.25, 0.1654], ["Ba", "4c", 0.1777, 0.25, 0.5144], ["B", "4c", 0.2226, 0.25, 0.8299], ["N", "4c", 0.1422, 0.25, 0.9293], ["N", "4c", 0.3111, 0.25, 0.7397], ["F", "4c", 0.4495, 0.25, 0.0949]], "relaxed_in": "r²SCAN", "starting_structure": "a guess, made by putting other elements into another crystal's structure, and relaxing or resizing it with learned potentials"}, "values": {"stable_charges": null, "transition_levels": null, "formation_energy_with_fermi_level_at_valence_band_top_eV": null, "formation_energy_with_fermi_level_in_mid_gap_eV": null}, "ground_state": {"method": "r²SCAN", "program": "our DFT code", "energy_above_hull_meV_per_atom": 0, "magnetic_order": "none"}, "notes_on_the_results": {"notes": ["Charges from +4 to −2 were calculated, in a supercell of 72 atoms whose images lie 10.5 Å apart. There, at one mean-value k-point, away from Γ, VASP relaxed 25 defect structures with PBEsol, and then, with r²SCAN, the best at each charge that the defect held. A relaxation stops, often at its first step in the second functional, once it is predicted to gain under 4 meV more in the first or 8 meV in the second, and that gain is counted. One that runs out of steps may have up to 50 meV left. The size correction (after Kumagai and Oba) uses a static permittivity of 12.8 to 13.0 by axis. Of two sites it is on the one that is lowest at a charge of −2, by 0.48 eV in PBEsol. Its other charges were started only there, and on another site its levels may differ.", "The band edges are HSE06's, by our DFT code, 3.7 eV apart. Aligned by the mean electrostatic potential, HSE06's valence-band top lies 0.48 eV below r²SCAN's, and its conduction-band bottom 0.32 eV above r²SCAN's, whose gap is 2.89 eV with the supercell's settings. Unless it is said below, a deep level stays put while those edges move, so its depth changes by that edge's shift.", "The defect's levels aren't settled, since at a charge of +4 a run didn't finish or didn't settle.", "The study goes on without counting those runs of the defect, so none of the numbers below is settled. As the Fermi level rises through the gap, the defect's charge goes from +4 to +3, then 0, then −1, then −2. (+4/+3) lies 0.95 eV above the valence-band top and 2.74 eV below the conduction-band bottom. (+3/0) lies 1.41 eV above the valence-band top and 2.28 eV below the conduction-band bottom. It takes more than one electron at once (negative U), and there the charge +2 lies 0.20 eV higher and +1 lies 0.85 eV higher. (0/−1) lies 2.20 eV above the valence-band top and 1.49 eV below the conduction-band bottom. (−1/−2) lies 2.76 eV above the valence-band top and 0.94 eV below the conduction-band bottom.", "At a charge of −2, it has 1 B at 1.54 Å, where N had 1 B at 1.34 Å. At a charge of −1, with one unpaired electron and 49% of the atoms' spin on one B, it has 1 B at 1.56 Å, where N had 1 B at 1.34 Å. At a charge of 0, with two unpaired electrons and 76% of the atoms' spin on one B and one N, it has 1 B at 1.59 Å, where N had 1 B at 1.34 Å. At a charge of +3, with one unpaired electron and 57% of the atoms' spin on one B and one N, it has 1 N at 1.43 Å, 1 F at 1.48 Å and 1 B at 1.61 Å, where N had 1 B at 1.34 Å, and lies 1.3 Å off the site, and one F atom has moved 3.7 Å towards the defect's site. At a charge of +4, it has 1 N at 1.37 Å, 1 F at 1.43 Å and 1 B at 1.64 Å, where N had 1 B at 1.34 Å, and lies 1.4 Å off the site, and one F atom has moved 3.6 Å towards the defect's site.", "Formation energy, not settled: 2.86 eV with the Fermi level in mid-gap (−2.32 eV at the valence-band top and 0.44 eV at the conduction-band bottom), under the conditions of growth that favour the defect most, with chemical potentials, counted from the elements at 0 K, of −0.59 eV for B and −2.48 eV for N, in equilibrium with elemental Ba, solid BaF₂ from the Materials Project and solid BaB₆ from the Materials Project. Under the conditions that favour it least, it costs 3.77 eV more. Where the energy is below zero, the defect would form until it had moved the Fermi level.", "At a charge of +3 the defect can capture an electron from the conduction-band bottom, which frees 2.08 eV. Its luminescence isn't settled, since its levels aren't, so these numbers are only for information. The atoms then move, by 3.7 amu^½ Å in mass-weighted distance, and give 0.74 eV to phonons, so the emission peaks at 1.34 eV. Of that relaxation, 0.37 eV is the correction for the cell's size, mostly for the ions' polarisation beyond it. The motion and its forces are only those within the cell. By the forces that set off that motion, the phonons' mean energy is 81 meV, and so the Huang–Rhys factor is 9.1. That makes the band 0.57 eV wide at half its height in the cold, and 0.60 eV at 300 K. The two states' parabolas cross 0.61 eV up, which is the classical barrier to capture without light. Any error in HSE06's gap passes into these energies. This capture is at the level (+3/+2), 1.61 eV above the valence-band top and 2.08 eV below the conduction-band bottom. That isn't among the levels above, since the state at a charge of +2 misses being stable by 0.20 eV where it comes nearest. In that state, it has 1 N at 1.48 Å, 1 F at 1.52 Å and 1 B at 1.60 Å, where N had 1 B at 1.34 Å, and lies 1.2 Å off the site, and one F atom has moved 3.9 Å towards the defect's site.", "At a charge of +4 at least one starting structure didn't settle, or rearranged the whole cell, and is left out.", "No charge more positive than +4 was calculated, though it may reach one, so a level may be missing, and the formation energy too high. Each charge's spin was chosen at a k-point that splits degenerate levels, and in PBEsol unless another came close there, so a higher one may be the true one. Only the nearest neighbours are listed, so longer bonds may be left out."], "on_the_method": {"known_error": "This sort of defect wasn't checked systematically, but donors' levels deeper than 0.1 eV were 0.4 eV from measured ones on average, and anion vacancies' 0.6 eV; formation energies were 0.5 eV off for Schottky and Frenkel pairs, nearly all in halides, and a like calculation of neutral oxygen vacancies was 0.8 eV off."}}, "run_times": {"this_property": ["Our DFT code, r²SCAN single point (24 atoms, 24 k-points): 17 s on 4 vCPUs (AMD EPYC).", "Our DFT code, HSE06 single point with band energies (24 atoms, 32 k-points, bands at 1 k-point): 1.7 min on 32 vCPUs (AMD EPYC).", "Our DFT code, r²SCAN single point with band energies (24 atoms, 63 k-points, bands at 4 k-points): 26 s on 4 vCPUs (AMD EPYC).", "Our DFT code, r²SCAN DFPT Γ-point phonons, permittivity and Born charges with their ground state (24 atoms, 32 k-points, further k-points of its own for the field's response): 66 s on 16 vCPUs (AMD EPYC).", "pydefect, finite-size charge corrections, 35 runs: 1 to 7 s each on 4 vCPUs, summing to 1.7 min.", "Its runs, timed or not, include those on the perfect crystal, and any on an element, but not those behind its hull of competing phases."]}}